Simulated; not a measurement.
{"formula": "SrYIn2", "space_group": "P4/mmm", "property": "optical response and colour of a metal", "method": {"name": "r²SCAN", "program": "dft", "known_error": "In our tests on 21 metals, its reflectance near 633 nm missed the measured one by 4 percentage points in the median, but by 19 to 28 in copper, TiN and AuAl₂, and in an earlier test by 38 in VN."}, "notes": ["The spectrum is that of independent particles, without local fields or spin–orbit coupling. The free electrons' damping isn't calculated, but taken as 0.1 eV. The transitions between bands are smeared by 0.1 eV, and their lifetimes, which would smooth peaks and dips, are left out.", "A reflectance is a flat surface's at normal incidence, and the colour is that of its mirror reflection in daylight. They and ε are means over polarisations. The film is free-standing and has that mean ε, and the sunlight is AM1.5G. The sphere is far smaller than the wavelength, and a value for a range is a mean over photon energy.", "The lowest plasmon is taken as the first energy at which ε₁ rises through zero with an ε₂ under 2, or under 5 if that zero is sharp. The strongest peak of energy loss can lie far higher. Over 8 eV ε₁ often grazes zero, so the plasmon can be many eV wide, and another zero could have counted. Its energy hasn't been tested against measurement."], "values": {"unscreened_plasma_energy_of_free_electrons_eV": 4.34, "least_unscreened_plasma_energy_over_polarisations_eV": 3.98, "polarisation_of_plasmon_and_onset": "across c", "lowest_plasmon_eV": 11.52, "interband_onset_eV": null, "reflectance_percent": {"450 nm": 59, "550 nm": 63, "633 nm": 60, "650 nm": 60}, "permittivity_at_633_nm": {"ε1": -4.3, "ε2": 25}, "interband_ε2": {"0.5 eV": 32, "0.75 eV": 28, "1 eV": 21, "1.25 eV": 20, "1.5 eV": 21, "2 eV": 24, "3 eV": 8.4, "5 eV": 5.3}, "plasmonic_quality_−ε1/ε2_at_633_nm": 0.17, "colour_CIELAB": {"L*": 83, "a*": -2, "b*": 2, "C*": 3}, "sunlight_absorbed_by_an_opaque_piece_percent": 40, "daylight_through_a_10_nm_film_percent": 22, "width_of_hyperbolic_range_eV": 0.0, "absorption_of_a_small_sphere_in_water_um2_per_um3": {"400 to 700 nm": 18, "700 to 1350 nm": 5.9}, "mean_interband_ε2_from_800_to_2500_nm": 23}, "structure": {"cell": {"a": 3.903, "c": 7.805}, "sites": [["Sr", "1a", 0, 0, 0], ["Y", "1b", 0, 0, 0.5], ["In", "2h", 0.5, 0.5, 0.2788]], "relaxed_in": "r²SCAN", "starting_structure": "a calculated one from the Alexandria database"}, "ground_state": {"method": "r²SCAN", "program": "dft", "energy_above_hull_meV_per_atom": 18, "magnetic_order": "none"}, "notes_on_the_results": {"notes": ["The free electrons' plasma energy is 4.34 eV (4.5 across c and 4.0 along c). The plasmon is given for light polarised across c, where the crystal conducts best. That polarisation's ε₁ first rises through zero at 1.02 eV, but with an ε₂ of 17 that is too damped to count as a plasmon. The lowest zero that is sharp, or has little loss, is the plasmon at 11.52 eV.", "Up to 8 eV, the mean ε₂ of the transitions between bands has local peaks of 32 at 0.5 eV and 27 at 1.8 eV. For light polarised across c, the ε₂ of the transitions between bands is already over 1 at 0.3 eV, the lowest energy that is looked at, so no onset is given. A clear window, in which it stays under 1 just above the plasmon, is looked for only where the plasmon lies under 5 eV.", "At 633 nm, depending on the polarisation, it reflects 62% across c and 56% along c, a contrast of 7 points by the unrounded values.", "Between 0.5 and 5 eV, a small sphere of it in water absorbs with its most prominent peak at 4.72 eV, where its cross-section for each volume is 101 μm² per μm³ and ε is −1.7 + 4.0i for the polarisation that absorbs most. The sphere's plasmon needs ε₁ near −3.5 and a small ε₂.", "From 1.02 eV to 1.80 eV, ε₁ is negative for one polarisation and positive for another, and that is the widest of several such stretches. But to count as hyperbolic it has to be larger in size than ε₂ in both, and no such range is 0.05 eV wide. Within that stretch it comes nearest at 1.36 eV, where ε is 8.7 + 20i across c and −9.0 + 21i along c."]}, "run_times": {"this_property": ["r²SCAN single point with independent-particle optics (4 atoms, 486 k-points, 68 bands, k·p interpolation between the k-points): 30 s on 4 vCPUs (AMD EPYC)."]}}